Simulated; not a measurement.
{"formula": "SrAg2SnSeS3", "space_group": "P1", "property": "refractive index and optical absorption", "method": {"name": "r²SCAN+rVV10 by independent particles, moved to HSE06's gap, without excitons, local fields, phonons or spin–orbit coupling", "program": "dft", "known_error": "In our tests on 54 crystals with direct gaps over 1.2 eV, it missed the refractive index measured below the gap by 3% on average, while Abbe numbers were about a quarter too high, and absorption near the edge was often only half the measured."}, "notes": ["The onsets share the error of HSE06's gap. In our tests on 80 compounds of Cu or Ag, HSE06 missed the measured gap by 0.35 eV on average, and was usually too narrow.", "Coordinates of k are in the reciprocal axes of the conventional cell.", "The remaining notes are on the crystal's structure and ground state.", "r²SCAN+rVV10 puts Cu's and Ag's filled d levels too high, so such a compound's gap is typically 0.6 to 1.1 eV too narrow, and can close."], "caution": "Some of these results are doubtful; see the notes after them.", "structure": {"cell": {"a": 6.285, "b": 6.317, "c": 6.347, "alpha": 111.69, "beta": 113.09, "gamma": 103.3}, "sites": [["Ag", "1a", 0, 0, 0], ["Ag", "1a", 0.3934, 0.3636, -0.0029], ["Sr", "1a", 0.193, 0.6754, 0.5077], ["Sn", "1a", 0.6808, 0.1618, 0.4901], ["Se", "1a", 0.0678, 0.551, 0.9087], ["S", "1a", 0.3046, 0.1856, 0.489], ["S", "1a", 0.6654, 0.1482, 0.1009], ["S", "1a", 0.7125, 0.7953, 0.5051]], "relaxed_in": "r²SCAN+rVV10", "starting_structure": "a calculated one from the Open Quantum Materials Database"}, "values": {"refractive_index_at_long_wavelengths": 2.56, "electronic_permittivity": 6.55, "refractive_index_at_589_nm": 2.83, "refractive_index_at_589_nm_by_polarisation": {"at 49° from a": 2.6, "at 39° from b": 2.9, "at 43° from c": 2.96}, "birefringence_at_long_wavelengths": 0.224, "birefringence_at_589_nm": 0.359, "abbe_number": null, "onset_of_direct_absorption_at_1_per_μm_eV": 2.25, "onset_above_band_gap_eV": 1.3, "onset_of_direct_absorption_at_10_per_μm_eV": 2.83, "direct_absorption_at_589_nm_per_μm": 0.54, "efficiency_of_an_ideal_solar_cell_0.5_μm_thick_by_direct_absorption_percent": 7.2}, "ground_state": {"method": "r²SCAN+rVV10", "program": "dft", "energy_above_hull_meV_per_atom": 29, "magnetic_order": "none"}, "notes_on_the_results": {"notes": ["Every transition is moved up by 0.62 eV, which makes the least direct gap 1.61 eV, as in HSE06. The band gap in HSE06 is 0.95 eV, and without phonons nothing is absorbed between the two.", "The transition across r²SCAN+rVV10's least direct gap, at the zone-boundary point k = (0.5, 0.5, −0.5), is weak: its Kane energy 2|p|²/m is 0.05 eV, as a mean over polarisations. The first transition at that point whose mean Kane energy is 1 eV or more lies 1.36 eV higher.", "Direct absorption that is under 1 per μm, but can still matter in a thick piece, begins at the least direct gap of 1.61 eV.", "Some polarisation reaches 1 per μm at 2.10 eV, and at 2.49 eV all of them do, a spread of 0.39 eV. The first polarisation lies at 50° from c and the last at 50° from a, 88° apart.", "Up to 9 eV, the mean ε₂, smoothed by 0.1 eV, has peaks of 6.7 at 3.7 eV, 6.3 at 4.2 eV, 6.9 at 4.9 eV and 8.2 at 6.3 eV.", "Light of 589 nm lies above the direct gap, so the index there is the real part of a complex one, which we haven't tested and which can change fast with the wavelength. The mean index rises by 0.2726 from 656 to 486 nm, for an Abbe number of 6.7, which doesn't count, since the crystal absorbs at or near those wavelengths.", "Sunlight (AM1.5G) offers 51.1 mA/cm² above the band gap of 0.95 eV, of which a film 500 nm thick on a mirror, with no reflection at its front, absorbs 12.5 by direct transitions. With only the radiative loss of a perfect absorber with that gap, a film's efficiency would be 7.2%. With so indirect a gap a real film also absorbs with a phonon's help, as silicon does, and could be far more efficient."]}, "run_times": {"this_property": ["HSE06 single point with band energies (8 atoms, 100 k-points, bands at 1 k-point): 25 s on 16 vCPUs (AMD EPYC).", "HSE06 single point (8 atoms, 100 k-points): 28 s on 16 vCPUs (AMD EPYC).", "r²SCAN+rVV10 single point with independent-particle optics (8 atoms, 180 k-points, 90 bands, k·p interpolation between the k-points): 34 s on 16 vCPUs (AMD EPYC).", "r²SCAN+rVV10 single point with independent-particle optics (8 atoms, 180 k-points, 1 k-point for the optics, 18 empty bands): 23 s on 16 vCPUs (AMD EPYC).", "Together these used 29 vCPU-minutes."]}}